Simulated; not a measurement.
{"material": "amorphous SiO₂/largely crystalline HfO₂ with an oxide layer of 50% Al and 50% In", "family": "dipole layers between amorphous silica and largely crystalline hafnia", "design": {"dopant": "Al", "codopant": "In", "share": 50}, "added_cations_1e14_per_cm2": {"Al": 3.63, "In": 3.63}, "method": "Learned potentials made this structure. NEP89 quenched the two films, and PET-MAD relaxed them, and then, with every mass set to 25 u, melted the middle of the stack at 5000 K, held it at 3200 K for 4.5 ps, cooled it to 1400 K in 9 ps and then to 100 K, and relaxed it. r²SCAN at 500 eV (PAW, Γ point, dipole correction) then relaxed it for up to 12 steps, towards 0.12 eV/Å. Atoms tagged 0 stayed where the potentials put them, and those tagged 2 moved as one body. The undoped stacks' and crystalline oxides' values were calculated beforehand in the DFT code, with the same PAW files. A threshold shift is the vacuum step of a blank, which is the same stack with a layer of HfO₂, less this stack's.", "check_against_measurements": "This method missed its check: for six elements, differences between mean shifts were 0.32 V off, where 0.25 was allowed and predicting no change gives 0.44. That supports a large change's direction, and not its size. The other quantities are unchecked. Measured with Al alone, in other stacks: +40 mV for each 10¹⁴/cm² (Suarez-Segovia et al., IEEE Electron Device Letters), and +0.12 V for 0.56 nm of its oxide (Zheng et al., IEEE Transactions on Electron Devices, 2022). No measured shift was compared for In.", "limits": "There is no silicon channel, gate metal or fixed charge, and the layer was put at the interface by hand. The potentials have no explicit long-range electrostatics. PET-MAD's energies favour large dipoles more than r²SCAN's do, so it probably exaggerates differences between layers. The slab's free faces can set its gap. The melt's height is fixed by an assumed volume for each oxide, which the added thickness mostly repeats.", "note": "This is one small glass. Its step scatters from glass to glass by 0.6 to 1.2 V, depending on the layer, so only the mean of many is a prediction. A state's shares are as the DFT code divides it among the atoms, and another division would give other shares.", "zero_of_the_shifts": "The blank only adds HfO₂ to HfO₂, which should shift nothing, yet its vacuum step lies 0.26 ± 0.05 V from that of the stack with no layer, for an unknown cause. So the zero of these shifts is unsure by about that much, and those from the blank were mostly more negative than the measured ones.", "threshold_shift_of_all_cells_V": {"mean": 0.037, "standard_error": 0.075, "cells": 128, "mean_from_the_stack_with_no_layer": 0.302}, "r2SCAN": {"vacuum_step_hafnia_less_silica_eV": -1.669, "slab_gap_eV": 3.133, "highest_filled_state_shares": {"O": 0.95, "Si": 0.01, "Hf": 0.0, "Al": 0.01, "In": 0.02}, "lowest_empty_state_shares": {"O": 0.55, "Si": 0.05, "Hf": 0.03, "Al": 0.02, "In": 0.35}, "threshold_shift_V": 0.025, "largest_force_left_eV_per_angstrom": 0.387, "dopants": {"Al": {"effective_coordination_number": 4.12, "oxygen_bond_angstrom": 1.797, "share_of_its_oxygens_on_Si": 0.29, "share_of_its_oxygens_on_Hf": 0.59}, "In": {"effective_coordination_number": 4.31, "oxygen_bond_angstrom": 2.106, "share_of_its_oxygens_on_Si": 0.67, "share_of_its_oxygens_on_Hf": 0.2}}, "Si_O_Si_bridges": 41, "oxygens_on_one_Si": 14, "O_O_bonds": 0}, "structure_from_the_learned_potentials": {"cell_angstrom": [10.5, 10.5, 29.0], "elements": "O O O O O O Si Si Si O O O Si O Si Si Si Si O O O O O Si O O O Si O O Si O O O Si O O O Si O O Si O O O O O Si Si O Si O O O O O Si O O Si O Si O Si Si Si O O Si O O O O Hf Hf O Hf Hf O O Hf O O O Hf O O O O O O O Hf O Hf O O O O O Hf Hf O O O Hf Hf Hf O Hf O Hf O O O Hf O Hf O O O O O Hf O O O O O Hf O O Hf O Hf O O O Hf O O Hf Hf O O Al In Al O O O O O O O In Al In O O Al In O O", "tags": "11001100000011010001100001110101101101101100000100001011100001010101011112222112122221212122212121222122211211112112121221211112221211111111221211111111111111111111", "positions_angstrom": [[7.743, 4.202, 14.899], [3.111, 5.458, 10.848], [2.245, 6.961, 6.075], [9.739, 0.756, 5.289], [1.033, 6.3, 12.257], [7.599, 0.011, 9.905], [4.377, 3.445, 6.857], [8.325, 4.834, 6.637], [2.793, 5.748, 7.004], [3.972, 4.904, 6.224], [1.731, 2.239, 8.927], [9.006, 8.667, 5.616], [4.937, 8.847, 11.562], [9.008, 7.367, 12.743], [6.05, 4.673, 8.865], [8.635, 0.784, 10.957], [5.438, 9.182, 6.693], [8.047, 7.608, 6.414], [8.058, 1.578, 7.06], [2.059, 3.726, 12.576], [4.036, 7.867, 10.62], [2.16, 9.079, 7.826], [0.265, 2.458, 6.865], [9.608, 6.411, 8.648], [4.755, 3.789, 8.417], [6.953, 3.817, 9.871], [4.276, 9.014, 13.049], [1.032, 1.106, 9.958], [3.973, 8.956, 6.018], [5.551, 2.638, 11.916], [6.451, 1.424, 6.937], [8.035, 2.177, 11.564], [3.25, 5.932, 13.531], [10.213, 9.863, 7.496], [9.301, 4.492, 15.14], [9.946, 5.216, 13.846], [1.187, 9.284, 5.418], [5.535, 5.988, 9.68], [5.18, 2.451, 13.509], [9.506, 5.06, 7.75], [9.208, 6.118, 10.157], [2.358, 5.347, 12.321], [5.422, 9.258, 8.336], [1.712, 4.614, 7.475], [3.032, 2.526, 6.743], [6.487, 8.022, 6.287], [5.645, 2.652, 6.225], [3.925, 6.457, 9.852], [9.346, 2.083, 6.199], [3.34, 6.514, 8.316], [2.411, 8.58, 6.29], [6.914, 4.845, 7.484], [8.932, 10.312, 12.184], [8.411, 7.38, 8.022], [0.948, 9.958, 9.726], [1.985, 1.387, 11.252], [2.181, 2.113, 12.678], [0.404, 7.352, 8.419], [8.251, 6.157, 5.7], [1.647, 2.975, 7.498], [6.047, 0.08, 6.134], [10.386, 6.689, 13.378], [5.942, 1.275, 8.47], [6.928, 3.299, 11.395], [10.173, 9.781, 5.875], [6.043, 10.422, 9.376], [8.738, 3.546, 5.715], [5.124, 10.244, 10.717], [0.667, 8.96, 8.44], [5.099, 3.92, 14.126], [9.383, 5.557, 16.369], [3.68, 1.701, 13.378], [6.167, 1.506, 14.334], [2.038, 4.399, 22.179], [9.035, 4.393, 22.185], [0.286, 0.257, 21.887], [0.291, 6.982, 23.28], [7.131, 8.155, 19.561], [5.528, 9.499, 20.058], [7.289, 5.508, 21.9], [8.88, 0.132, 17.927], [7.289, 0.259, 21.894], [5.54, 5.838, 23.711], [0.27, 2.979, 21.696], [3.787, 1.729, 23.28], [7.609, 6.512, 18.609], [2.036, 0.589, 23.697], [3.763, 4.527, 18.203], [5.534, 3.027, 23.664], [1.972, 9.414, 20.096], [2.046, 8.282, 23.643], [3.805, 8.231, 21.692], [0.282, 1.73, 23.279], [0.33, 3.844, 18.107], [3.796, 6.984, 23.28], [2.199, 0.597, 16.128], [9.042, 8.28, 23.657], [6.486, 8.245, 11.689], [2.042, 5.842, 23.703], [2.029, 3.029, 23.646], [5.541, 9.644, 22.176], [0.489, 8.21, 19.348], [9.038, 0.584, 23.705], [3.79, 0.259, 21.885], [5.546, 8.28, 23.655], [7.254, 2.92, 19.616], [4.354, 7.019, 14.71], [5.54, 4.393, 22.188], [10.474, 6.311, 19.034], [3.814, 2.949, 19.527], [2.022, 4.058, 20.079], [5.629, 5.473, 18.101], [5.532, 0.584, 23.703], [8.803, 1.572, 19.315], [10.139, 3.192, 15.472], [7.285, 1.73, 23.287], [5.648, 1.666, 19.772], [9.037, 9.643, 22.178], [3.689, 9.75, 18.108], [9.044, 5.837, 23.709], [3.795, 2.98, 21.699], [0.386, 0.894, 18.019], [3.793, 5.506, 21.895], [5.466, 0.35, 18.315], [6.939, 1.165, 17.173], [5.576, 4.226, 20.037], [5.276, 7.09, 19.269], [9.028, 3.027, 23.663], [7.283, 2.977, 21.702], [2.039, 9.648, 22.172], [9.127, 9.144, 19.716], [0.287, 5.505, 21.894], [3.716, 8.385, 19.599], [2.194, 1.608, 19.496], [0.358, 2.493, 19.533], [8.981, 4.052, 20.066], [9.016, 0.478, 15.918], [0.581, 8.628, 17.416], [1.829, 5.328, 18.271], [2.927, 8.442, 15.338], [0.285, 8.23, 21.694], [7.293, 6.984, 23.286], [9.061, 5.152, 18.221], [7.295, 8.228, 21.697], [1.31, 1.166, 13.683], [6.516, 4.932, 13.969], [3.006, 10.268, 14.347], [1.341, 7.767, 16.002], [7.14, 4.698, 12.247], [0.387, 7.695, 14.528], [5.054, 6.249, 16.408], [1.896, 6.206, 16.557], [9.956, 1.4, 10.194], [7.202, 4.072, 17.977], [6.922, 9.524, 14.971], [7.824, 9.007, 13.295], [7.227, 0.676, 15.452], [7.644, 6.527, 11.35], [7.152, 9.431, 18.078], [2.35, 7.002, 19.278], [2.435, 0.65, 17.908], [0.371, 1.383, 15.591], [6.1, 6.625, 13.871], [4.001, 1.718, 17.848]]}, "structure_after_r2SCAN": {"cell_angstrom": [10.5, 10.5, 29.0], "elements": "O O O O O O Si Si Si O O O Si O Si Si Si Si O O O O O Si O O O Si O O Si O O O Si O O O Si O O Si O O O O O Si Si O Si O O O O O Si O O Si O Si O Si Si Si O O Si O O O O Hf Hf O Hf Hf O O Hf O O O Hf O O O O O O O Hf O Hf O O O O O Hf Hf O O O Hf Hf Hf O Hf O Hf O O O Hf O Hf O O O O O Hf O O O O O Hf O O Hf O Hf O O O Hf O O Hf Hf O O Al In Al O O O O O O O In Al In O O Al In O O", "tags": "11001100000011010001100001110101101101101100000100001011100001010101011112222112122221212122212121222122211211112112121221211112221211111111221211111111111111111111", "positions_angstrom": [[7.592, 4.826, 14.946], [3.131, 5.417, 10.734], [2.245, 6.961, 6.075], [9.739, 0.756, 5.289], [0.928, 6.2, 11.972], [7.597, 0.024, 9.889], [4.377, 3.445, 6.857], [8.325, 4.834, 6.637], [2.793, 5.748, 7.004], [3.972, 4.904, 6.224], [1.731, 2.239, 8.927], [9.006, 8.667, 5.616], [4.93, 8.878, 11.498], [8.867, 7.259, 12.588], [6.05, 4.673, 8.865], [8.666, 0.777, 10.921], [5.438, 9.182, 6.693], [8.047, 7.608, 6.414], [8.058, 1.578, 7.06], [2.035, 3.694, 12.382], [4.016, 7.874, 10.593], [2.16, 9.079, 7.826], [0.265, 2.458, 6.865], [9.608, 6.411, 8.648], [4.755, 3.789, 8.417], [6.972, 3.82, 9.848], [4.252, 9.025, 12.977], [1.056, 1.076, 9.928], [3.973, 8.956, 6.018], [5.573, 2.603, 11.839], [6.451, 1.424, 6.937], [8.079, 2.171, 11.538], [3.078, 5.901, 13.378], [10.213, 9.863, 7.496], [9.156, 4.432, 14.814], [9.826, 4.982, 13.452], [1.187, 9.284, 5.418], [5.562, 6.008, 9.676], [5.216, 2.437, 13.436], [9.506, 5.06, 7.75], [9.131, 6.104, 10.131], [2.278, 5.302, 12.13], [5.422, 9.258, 8.336], [1.712, 4.614, 7.475], [3.032, 2.526, 6.743], [6.487, 8.022, 6.287], [5.645, 2.652, 6.225], [3.936, 6.474, 9.822], [9.346, 2.083, 6.199], [3.34, 6.514, 8.316], [2.411, 8.58, 6.29], [6.914, 4.845, 7.484], [8.988, 10.282, 12.122], [8.411, 7.38, 8.022], [0.939, 9.926, 9.733], [2.095, 1.282, 11.163], [2.232, 2.108, 12.536], [0.404, 7.352, 8.419], [8.251, 6.157, 5.7], [1.647, 2.975, 7.498], [6.047, 0.08, 6.134], [10.25, 6.509, 13.079], [5.942, 1.275, 8.47], [6.957, 3.276, 11.365], [10.173, 9.781, 5.875], [6.04, 10.428, 9.37], [8.738, 3.546, 5.715], [5.073, 10.289, 10.678], [0.667, 8.96, 8.44], [5.046, 3.902, 14.045], [9.89, 5.257, 16.016], [3.71, 1.697, 13.269], [6.318, 1.618, 14.253], [2.275, 3.962, 21.666], [9.272, 3.956, 21.672], [0.523, -0.18, 21.374], [0.528, 6.545, 22.768], [7.362, 7.763, 19.057], [5.742, 9.069, 19.544], [7.526, 5.071, 21.387], [9.343, -0.432, 17.542], [7.526, -0.178, 21.381], [5.778, 5.402, 23.198], [0.507, 2.542, 21.183], [4.024, 1.292, 22.767], [7.861, 6.164, 18.04], [2.273, 0.152, 23.184], [3.998, 4.178, 17.661], [5.772, 2.59, 23.152], [2.193, 8.977, 19.59], [2.283, 7.845, 23.13], [4.042, 7.794, 21.179], [0.519, 1.294, 22.766], [0.621, 3.355, 17.488], [4.033, 6.547, 22.767], [2.304, 0.695, 15.815], [9.279, 7.843, 23.144], [6.488, 8.335, 11.541], [2.279, 5.406, 23.19], [2.267, 2.592, 23.133], [5.778, 9.207, 21.663], [0.696, 7.704, 19.033], [9.275, 0.147, 23.192], [4.028, -0.178, 21.372], [5.783, 7.844, 23.142], [7.517, 2.362, 19.013], [4.154, 7.007, 14.533], [5.778, 3.956, 21.675], [10.726, 5.825, 18.631], [4.085, 2.606, 19.037], [2.248, 3.713, 19.552], [5.883, 5.116, 17.569], [5.77, 0.147, 23.19], [9.148, 1.069, 18.949], [9.362, 2.844, 15.019], [7.522, 1.293, 22.774], [5.852, 1.228, 19.392], [9.274, 9.206, 21.665], [3.882, 9.395, 17.627], [9.281, 5.4, 23.196], [4.032, 2.543, 21.186], [0.698, 0.517, 17.679], [4.03, 5.069, 21.382], [5.715, -0.035, 17.89], [7.202, 1.061, 17.056], [5.828, 3.803, 19.501], [5.522, 6.66, 18.817], [9.266, 2.59, 23.15], [7.52, 2.54, 21.189], [2.276, 9.211, 21.659], [9.34, 8.669, 19.386], [0.525, 5.068, 21.381], [3.945, 7.967, 19.079], [2.479, 1.252, 19.109], [0.595, 2.103, 19.076], [9.263, 3.569, 19.526], [9.24, 0.273, 15.643], [0.342, 8.384, 17.112], [2.072, 4.939, 17.729], [2.704, 8.432, 15.068], [0.522, 7.793, 21.182], [7.531, 6.547, 22.774], [9.274, 4.743, 17.781], [7.532, 7.792, 21.184], [1.261, 1.263, 13.519], [6.325, 5.064, 13.836], [2.924, 10.257, 14.101], [1.221, 7.578, 15.689], [7.112, 4.667, 12.225], [0.242, 7.448, 14.277], [5.125, 6.142, 16.055], [2.088, 6.123, 16.172], [9.987, 1.396, 10.162], [7.468, 3.698, 17.515], [6.97, 9.626, 14.838], [7.834, 8.979, 13.181], [7.474, 0.752, 15.28], [7.46, 6.501, 11.215], [7.445, 9.106, 17.635], [2.563, 6.584, 18.823], [2.686, 0.362, 17.521], [0.415, 1.562, 15.447], [5.816, 6.685, 13.486], [4.291, 1.365, 17.411]]}, "run_times": ["melt and quench of 2 cells with the learned potential PET-MAD, 64 runs (164 atoms): 1,983 to 5,738 s each on 4 vCPUs (AMD EPYC, Intel Xeon).", "r²SCAN relaxation, 128 runs (164 atoms): 97 to 1,461 s each on 16 vCPUs (AMD EPYC, Intel Xeon).", "HSE06 single point, 4 runs (164 atoms): 412 to 609 s each on 16 vCPUs (AMD EPYC)."]}